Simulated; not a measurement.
{"material": "amorphous SiO₂/largely crystalline HfO₂ with an oxide layer of 75% Sn and 25% Ti", "family": "dipole layers between amorphous silica and largely crystalline hafnia", "design": {"dopant": "Ti", "codopant": "Sn", "share": 75}, "added_cations_1e14_per_cm2": {"Sn": 5.44, "Ti": 1.81}, "method": "Learned potentials made this structure. NEP89 quenched the two films, and PET-MAD relaxed them, and then, with every mass set to 25 u, melted the middle of the stack at 5000 K, held it at 3200 K for 4.5 ps, cooled it to 1400 K in 9 ps and then to 100 K, and relaxed it. r²SCAN at 500 eV (PAW, Γ point, dipole correction) then relaxed it for up to 12 steps, towards 0.12 eV/Å. Atoms tagged 0 stayed where the potentials put them, and those tagged 2 moved as one body. The undoped stacks' and crystalline oxides' values were calculated beforehand in the DFT code, with the same PAW files. A threshold shift is the vacuum step of a blank, which is the same stack with a layer of HfO₂, less this stack's.", "check_against_measurements": "This method missed its check: for six elements, differences between mean shifts were 0.32 V off, where 0.25 was allowed and predicting no change gives 0.44. That supports a large change's direction, and not its size. The other quantities are unchecked. No measured shift was compared for Sn. Measured with Ti alone, in other stacks: about +0.25 V for 1 nm of its oxide (Maeng et al., Applied Physics Letters 96, 082905, 2010).", "limits": "There is no silicon channel, gate metal or fixed charge, and the layer was put at the interface by hand. The potentials have no explicit long-range electrostatics. PET-MAD's energies favour large dipoles more than r²SCAN's do, so it probably exaggerates differences between layers. The slab's free faces can set its gap. The melt's height is fixed by an assumed volume for each oxide, which the added thickness mostly repeats.", "note": "This is one small glass. Its step scatters from glass to glass by 0.6 to 1.2 V, depending on the layer, so only the mean of many is a prediction. A state's shares are as the DFT code divides it among the atoms, and another division would give other shares.", "zero_of_the_shifts": "The blank only adds HfO₂ to HfO₂, which should shift nothing, yet its vacuum step lies 0.26 ± 0.05 V from that of the stack with no layer, for an unknown cause. So the zero of these shifts is unsure by about that much, and those from the blank were mostly more negative than the measured ones. This layer's mean shift is negative from the blank and positive from the stack with no layer, so the calculation doesn't show which way it moves a threshold.", "threshold_shift_of_all_cells_V": {"mean": -0.177, "standard_error": 0.064, "cells": 120, "mean_from_the_stack_with_no_layer": 0.059}, "r2SCAN": {"vacuum_step_hafnia_less_silica_eV": -0.92, "slab_gap_eV": 2.081, "highest_filled_state_shares": {"O": 0.96, "Si": 0.0, "Hf": 0.04, "Sn": 0.0, "Ti": 0.0}, "lowest_empty_state_shares": {"O": 0.56, "Si": 0.02, "Hf": 0.01, "Sn": 0.36, "Ti": 0.05}, "threshold_shift_V": -0.672, "largest_force_left_eV_per_angstrom": 0.421, "dopants": {"Sn": {"effective_coordination_number": 5.01, "oxygen_bond_angstrom": 2.033, "share_of_its_oxygens_on_Si": 0.29, "share_of_its_oxygens_on_Hf": 0.46}, "Ti": {"effective_coordination_number": 3.89, "oxygen_bond_angstrom": 1.857, "share_of_its_oxygens_on_Si": 0.22, "share_of_its_oxygens_on_Hf": 0.33}}, "Si_O_Si_bridges": 43, "oxygens_on_one_Si": 10, "O_O_bonds": 0}, "structure_from_the_learned_potentials": {"cell_angstrom": [10.5, 10.5, 29.0], "elements": "O O O Si O Si O Si O O O Si Si O Si O Si O O Si O O O Si Si O O O Si Si O Si O Si O Si O Si O Si O O Si O Si O O O O Si O O O O O O O O O O Si O Si O Si O O O O O Si O O O O O Hf O Hf Hf Hf Hf O O O O Hf O O Hf O O Hf O O Hf O O Hf O O O Hf O O O O Hf O Hf Hf O O O Hf O Hf O Hf O Hf O O Hf O O O O O O O O O O Hf Hf O Hf O Hf O O Hf O O Sn Sn O O Sn Sn O Ti O O O O O Sn Sn O O O O O O O Ti", "tags": "000101100101110000010110110111000110101010011011010010101100001101010001111121112211212122222212221121112121221222111212111222212112112122122112111111111111111111111111", "positions_angstrom": [[5.747, 2.725, 7.582], [1.735, 3.892, 5.613], [0.318, 4.396, 7.76], [6.115, 3.214, 9.07], [6.294, 5.914, 7.442], [3.441, 3.852, 10.411], [1.985, 3.998, 9.679], [0.259, 4.372, 6.132], [9.318, 0.576, 5.352], [3.443, 5.025, 11.516], [5.131, 6.697, 5.346], [9.856, 8.594, 11.132], [0.757, 4.957, 9.239], [3.546, 2.29, 10.845], [8.843, 1.992, 6.012], [10.344, 5.91, 5.729], [7.461, 5.685, 8.544], [9.013, 8.357, 5.992], [1.593, 8.544, 7.716], [6.839, 8.031, 10.501], [6.5, 4.325, 5.391], [5.793, 8.91, 9.58], [9.968, 9.928, 12.071], [5.953, 2.95, 5.993], [1.649, 8.018, 9.223], [6.263, 8.189, 12.006], [3.918, 0.04, 8.578], [10.023, 5.089, 10.361], [9.886, 5.623, 11.946], [4.32, 8.969, 8.91], [9.634, 3.344, 5.522], [9.035, 6.769, 6.194], [1.346, 0.962, 8.384], [0.659, 3.056, 13.141], [7.325, 6.842, 15.15], [6.416, 5.857, 5.813], [0.497, 8.793, 10.016], [2.049, 9.017, 6.233], [6.427, 1.959, 10.037], [10.226, 0.905, 8.415], [7.027, 6.529, 9.871], [4.352, 7.884, 7.685], [3.193, 3.701, 6.341], [1.39, 6.443, 9.163], [8.412, 5.803, 14.536], [0.735, 9.336, 5.376], [3.105, 8.408, 9.86], [9.85, 6.223, 15.125], [9.304, 1.963, 7.581], [6.538, 1.696, 11.647], [8.743, 6.346, 7.766], [9.842, 10.011, 7.688], [0.385, 4.615, 12.722], [4.4, 3.028, 5.428], [8.372, 8.591, 10.493], [3.531, 5.275, 6.822], [4.816, 4.087, 9.54], [6.126, 3.102, 12.327], [7.236, 1.981, 5.677], [2.794, 10.474, 6.341], [9.833, 9.723, 6.088], [7.792, 6.409, 5.238], [9.548, 0.923, 11.509], [8.034, 1.197, 11.972], [3.943, 6.858, 6.449], [9.668, 0.935, 9.908], [7.516, 4.09, 8.861], [10.304, 7.223, 11.903], [2.828, 7.73, 5.635], [3.059, 2.506, 7.464], [2.815, 0.906, 7.693], [5.414, 8.841, 14.75], [8.922, 0.192, 19.413], [10.01, 6.28, 17.908], [9.21, 1.084, 16.312], [7.293, 8.705, 17.55], [0.677, 5.438, 23.331], [1.088, 0.51, 17.58], [9.635, 4.399, 18.587], [0.866, 1.262, 19.567], [2.428, 8.103, 22.227], [7.676, 5.439, 23.331], [0.996, 5.074, 19.522], [2.639, 0.025, 19.492], [7.677, 6.692, 21.748], [5.965, 8.017, 20.101], [9.426, 8.102, 22.23], [5.875, 2.766, 20.125], [7.674, 3.968, 21.944], [5.923, 2.852, 22.234], [0.675, 9.218, 21.944], [9.425, 4.291, 23.759], [7.678, 0.187, 23.337], [7.674, 1.441, 21.756], [2.249, 2.928, 13.171], [0.676, 0.186, 23.338], [5.931, 9.54, 23.759], [2.426, 4.289, 23.761], [2.435, 4.087, 18.411], [2.412, 2.528, 20.117], [7.679, 9.22, 21.94], [7.84, 4.299, 14.902], [7.658, 9.088, 19.414], [5.063, 5.356, 14.131], [5.921, 1.484, 23.71], [4.03, 0.342, 17.112], [2.424, 6.732, 23.699], [0.855, 6.804, 16.298], [5.926, 6.734, 23.701], [4.175, 5.439, 23.33], [4.342, 1.184, 19.638], [4.173, 3.966, 21.941], [9.424, 9.538, 23.762], [9.428, 1.482, 23.71], [0.594, 7.076, 19.54], [9.363, 8.034, 20.088], [4.162, 2.122, 16.296], [2.423, 1.479, 23.712], [6.086, 7.694, 16.423], [5.923, 4.293, 23.756], [4.35, 7.072, 19.358], [4.191, 2.714, 18.292], [5.462, 0.543, 12.195], [2.424, 2.849, 22.236], [0.676, 6.691, 21.746], [4.176, 6.692, 21.746], [2.428, 9.537, 23.757], [4.406, 2.309, 14.321], [9.428, 6.732, 23.703], [4.081, 8.167, 17.671], [2.509, 7.684, 20.079], [0.676, 1.439, 21.754], [1.114, 8.165, 17.925], [0.691, 2.854, 18.332], [9.424, 2.851, 22.235], [5.858, 4.217, 18.298], [4.173, 1.44, 21.754], [5.929, 8.103, 22.227], [9.465, 2.713, 20.095], [4.178, 0.186, 23.337], [4.181, 9.219, 21.943], [9.5, 3.653, 16.781], [7.672, 1.773, 19.591], [0.676, 3.966, 21.944], [7.108, 2.347, 17.74], [3.408, 5.792, 13.274], [3.644, 1.587, 12.657], [5.397, 3.775, 16.348], [8.523, 5.689, 12.847], [0.452, 2.088, 16.394], [1.93, 8.62, 13.651], [4.075, 5.07, 19.212], [5.039, 9.108, 13.073], [5.782, 6.228, 17.776], [1.9, 6.536, 14.288], [1.796, 8.746, 15.664], [2.079, 5.486, 17.048], [2.35, 2.855, 16.41], [2.541, 9.533, 17.497], [6.033, 3.63, 14.266], [7.713, 4.534, 18.981], [0.014, 2.611, 14.527], [3.27, 10.227, 13.252], [0.056, 2.057, 12.011], [6.876, 1.902, 14.919], [6.174, 0.215, 19.57], [3.687, 7.775, 12.832], [8.078, 2.423, 16.122]]}, "structure_after_r2SCAN": {"cell_angstrom": [10.5, 10.5, 29.0], "elements": "O O O Si O Si O Si O O O Si Si O Si O Si O O Si O O O Si Si O O O Si Si O Si O Si O Si O Si O Si O O Si O Si O O O O Si O O O O O O O O O O Si O Si O Si O O O O O Si O O O O O Hf O Hf Hf Hf Hf O O O O Hf O O Hf O O Hf O O Hf O O Hf O O O Hf O O O O Hf O Hf Hf O O O Hf O Hf O Hf O Hf O O Hf O O O O O O O O O O Hf Hf O Hf O Hf O O Hf O O Sn Sn O O Sn Sn O Ti O O O O O Sn Sn O O O O O O O Ti", "tags": "000101100101110000010110110111000110101010011011010010101100001101010001111121112211212122222212221121112121221222111212111222212112112122122112111111111111111111111111", "positions_angstrom": [[5.747, 2.725, 7.582], [1.735, 3.892, 5.613], [0.318, 4.396, 7.76], [6.151, 3.179, 9.058], [6.294, 5.914, 7.442], [3.424, 3.821, 10.337], [1.956, 3.945, 9.642], [0.259, 4.372, 6.132], [9.318, 0.576, 5.352], [3.486, 5.133, 11.29], [5.131, 6.697, 5.346], [9.889, 8.654, 11.13], [0.769, 4.961, 9.222], [3.445, 2.25, 10.832], [8.843, 1.992, 6.012], [10.344, 5.91, 5.729], [7.461, 5.685, 8.544], [9.013, 8.357, 5.992], [1.593, 8.544, 7.716], [6.926, 8.032, 10.454], [6.5, 4.325, 5.391], [5.793, 8.885, 9.628], [9.992, 9.992, 12.067], [5.953, 2.95, 5.993], [1.67, 8.02, 9.222], [6.494, 8.084, 12.023], [3.918, 0.04, 8.578], [10.048, 5.1, 10.355], [9.923, 5.667, 11.914], [4.326, 8.966, 8.91], [9.634, 3.344, 5.522], [9.035, 6.769, 6.194], [1.346, 0.962, 8.384], [0.876, 3.179, 13.128], [7.266, 6.72, 15.06], [6.416, 5.857, 5.813], [0.537, 8.814, 10.025], [2.049, 9.017, 6.233], [6.509, 1.925, 10.023], [10.226, 0.905, 8.415], [7.081, 6.527, 9.874], [4.352, 7.884, 7.685], [3.193, 3.701, 6.341], [1.422, 6.438, 9.168], [8.385, 5.698, 14.464], [0.735, 9.336, 5.376], [3.121, 8.406, 9.857], [9.832, 6.094, 15.056], [9.304, 1.963, 7.581], [6.632, 1.607, 11.614], [8.743, 6.346, 7.766], [9.842, 10.011, 7.688], [0.517, 4.725, 12.692], [4.4, 3.028, 5.428], [8.423, 8.666, 10.425], [3.531, 5.275, 6.822], [4.833, 3.994, 9.529], [5.859, 2.848, 12.357], [7.236, 1.981, 5.677], [2.794, 10.474, 6.341], [9.833, 9.723, 6.088], [7.792, 6.409, 5.238], [9.691, 1.017, 11.541], [8.182, 1.42, 12.003], [3.943, 6.858, 6.449], [9.739, 1.013, 9.936], [7.516, 4.09, 8.861], [10.28, 7.274, 11.91], [2.828, 7.73, 5.635], [3.059, 2.506, 7.464], [2.815, 0.906, 7.693], [5.174, 8.703, 14.718], [9.066, 0.124, 19.313], [10.028, 6.08, 17.857], [9.393, 0.827, 15.92], [7.328, 8.598, 17.498], [0.803, 5.3, 23.254], [1.128, 0.267, 17.597], [9.75, 4.165, 18.474], [0.873, 1.115, 19.542], [2.554, 7.964, 22.149], [7.802, 5.301, 23.254], [1.099, 4.875, 19.414], [2.663, -0.147, 19.568], [7.804, 6.553, 21.67], [6.085, 7.889, 20.02], [9.552, 7.964, 22.152], [5.951, 2.616, 20.047], [7.801, 3.829, 21.866], [6.05, 2.713, 22.156], [0.802, 9.079, 21.866], [9.551, 4.153, 23.681], [7.804, 0.048, 23.26], [7.8, 1.302, 21.678], [2.525, 3.316, 13.107], [0.803, 0.047, 23.26], [6.057, 9.401, 23.681], [2.553, 4.151, 23.684], [2.532, 3.834, 18.33], [2.487, 2.396, 19.998], [7.805, 9.082, 21.863], [7.854, 4.169, 14.78], [7.77, 9.008, 19.373], [4.922, 5.12, 14.053], [6.048, 1.345, 23.632], [4.225, 0.13, 17.468], [2.551, 6.593, 23.622], [0.833, 6.588, 16.277], [6.052, 6.596, 23.624], [4.301, 5.3, 23.252], [4.457, 0.999, 19.586], [4.299, 3.827, 21.864], [9.55, 9.399, 23.684], [9.554, 1.343, 23.632], [0.681, 6.866, 19.514], [9.487, 7.918, 19.998], [4.418, 1.784, 16.377], [2.55, 1.341, 23.635], [6.102, 7.552, 16.455], [6.05, 4.155, 23.678], [4.456, 6.9, 19.381], [4.336, 2.575, 18.266], [5.635, 0.357, 12.092], [2.55, 2.71, 22.159], [0.802, 6.552, 21.669], [4.303, 6.553, 21.668], [2.555, 9.398, 23.679], [4.388, 1.994, 14.395], [9.555, 6.594, 23.626], [4.15, 7.926, 17.614], [2.61, 7.548, 19.983], [0.802, 1.3, 21.677], [1.211, 7.902, 17.862], [0.756, 2.664, 18.177], [9.55, 2.712, 22.158], [5.909, 4.049, 18.257], [4.3, 1.301, 21.677], [6.055, 7.964, 22.15], [9.65, 2.562, 20.016], [4.305, 0.048, 23.259], [4.307, 9.08, 21.865], [9.46, 3.343, 16.716], [7.777, 1.714, 19.52], [0.802, 3.827, 21.867], [7.104, 1.905, 17.584], [3.229, 5.34, 13.178], [3.892, 1.58, 12.588], [5.455, 3.608, 16.318], [8.548, 5.615, 12.776], [0.597, 1.823, 16.311], [2.775, 8.464, 14.061], [4.125, 4.936, 19.08], [5.22, 8.968, 12.937], [5.976, 6.055, 17.774], [2.082, 6.538, 14.314], [1.89, 8.767, 15.728], [1.955, 5.122, 16.853], [2.562, 2.405, 16.443], [2.623, 9.346, 17.709], [6.016, 3.508, 14.32], [7.814, 4.031, 18.901], [0.403, 2.721, 14.556], [3.341, 10.142, 13.048], [0.293, 2.082, 12.068], [6.883, 1.745, 14.819], [6.335, 0.093, 19.591], [3.882, 7.603, 12.659], [8.15, 2.107, 16.045]]}, "run_times": ["melt and quench of 2 cells with the learned potential PET-MAD, 64 runs (168 atoms): 2,033 to 5,583 s each on 4 vCPUs (AMD EPYC, Intel Xeon).", "r²SCAN relaxation, 127 runs (168 atoms): 109 to 1,089 s each on 16 vCPUs (AMD EPYC, Intel Xeon).", "HSE06 single point, 3 runs (168 atoms): 490 to 1,494 s each on 16 vCPUs (AMD EPYC, Intel Xeon)."]}